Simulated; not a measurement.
{"formula": "Zr3O", "space_group": "P6_322", "property": "Raman spectrum", "method": {"name": "harmonic modes at Γ, from force constants by perturbation theory in r²SCAN", "program": "The DFT code, with our own scripts for the modes and their symmetries", "known_error": "In our tests on 8 metals, half of 23 measured Raman lines were met within 2.1%, but three were 13 to 15% off."}, "notes": ["Only a few kinds of bond are examined in naming a mode's motion, so it may also stretch others.", "The lines' areas aren't calculated.", "The k-points can move a metal's low modes far: in our tests a denser mesh raised one by half in one metal, and made a large imaginary one real in another.", "The remaining notes are on the crystal's structure and ground state.", "A real form can lie above another if it is made at high pressure or temperature. DFT can also misrank two forms, as r²SCAN puts rutile above anatase, and hcp Co above bcc."], "caution": "Some of these results are doubtful; see the notes after them.", "values": {"lines_allowed_by_symmetry": 8, "strongest_line_cm-1": null, "strongest_line_percent_of_area": null, "strongest_line_efficiency_1e-9_per_cm_per_sr": null, "total_efficiency_1e-9_per_cm_per_sr": null, "lines": [{"frequency_cm-1": 102, "symmetry": "E2", "kinetic_energy_and_motion": "Zr 100%"}, {"frequency_cm-1": 150, "symmetry": "E1", "kinetic_energy_and_motion": "Zr 98%"}, {"frequency_cm-1": 165, "symmetry": "E2", "kinetic_energy_and_motion": "Zr 100%"}, {"frequency_cm-1": 183, "symmetry": "E1", "kinetic_energy_and_motion": "Zr 97%"}, {"frequency_cm-1": 185, "symmetry": "E2", "kinetic_energy_and_motion": "Zr 98%"}, {"frequency_cm-1": 216, "symmetry": "A1", "kinetic_energy_and_motion": "Zr 100%"}, {"frequency_cm-1": 395, "symmetry": "E1", "kinetic_energy_and_motion": "O 89%; stretches Zr–O"}, {"frequency_cm-1": 425, "symmetry": "E2", "kinetic_energy_and_motion": "O 98%; stretches Zr–O"}], "optical_modes_by_where_symmetry_allows_them": {"Raman": "A1 + 4E2", "infrared": "2A2", "Raman and infrared": "3E1", "neither Raman nor infrared": "2B1 + 2B2"}}, "structure": {"cell": {"a": 5.65, "c": 5.197}, "sites": [["Zr", "6g", 0.3399, 0, 0], ["O", "2c", "1/3", "2/3", 0.25]], "relaxed_in": "r²SCAN", "starting_structure": "a calculated one from the Materials Project"}, "ground_state": {"method": "r²SCAN", "program": "dft", "energy_above_hull_meV_per_atom": 7, "magnetic_order": "none"}, "notes_on_the_results": {"notes": ["In r²SCAN the crystal has no gap, so any laser would be in resonance.", "A separate calculation of its harmonic spectrum, by frozen waves, found no imaginary mode at its own wavevectors.", "The remaining notes are on the crystal's structure and ground state.", "The crystal lies 7 meV per atom above another structure of this formula, a measured one (COD 1535864) in space group R-3c."]}, "run_times": {"this_property": ["r²SCAN DFPT Γ-point phonons with their ground state (8 atoms, 810 k-points): 7.4 min on 16 vCPUs (AMD EPYC)."]}}